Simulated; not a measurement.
{"formula": "Ni3AuC", "space_group": "Pm-3m", "property": "Mössbauer parameters", "of": {"nucleus": "197Au"}, "method": {"name": "r²SCAN", "program": "dft", "known_error": "In our tests on ten salts, and no alloy, its splittings missed the measured ones by 0.4 mm/s on average, and by as much where they were small."}, "notes": ["The parameters are for atoms at rest. They are calculated with harder PAW data than usual. Velocities are for the γ ray of 77.3 keV.", "The hyperfine field rests on the calculated magnetic order, leaves out its orbital and dipolar parts, which can be as large, and isn't given as a value. It has hardly been tested at this nucleus, and may be several times off.", "The values leave out spin–orbit coupling."], "caution": "The crystal's structure or ground state is in some doubt; see the notes after the results.", "structure": {"cell": {"a": 3.81}, "sites": [["Ni", "3c", 0, 0.5, 0.5], ["Au", "1a", 0, 0, 0], ["C", "1b", 0.5, 0.5, 0.5]], "relaxed_in": "r²SCAN", "starting_structure": "a calculated one from the Alexandria database"}, "values": {"sites": {"Au": {"isomer_shift_mm_per_s": null, "quadrupole_splitting_mm_per_s": 0, "contact_hyperfine_field_T": null}}}, "ground_state": {"method": "r²SCAN", "program": "dft", "energy_above_hull_meV_per_atom": 114, "magnetic_order": "ferromagnetic"}, "notes_on_the_results": {"notes": ["At Au the isomer shift comes out as +1.20 mm/s.", "At Au the calculation gives a contact hyperfine field of −22.0 T, counted as positive along the crystal's net spin moment.", "By Löwdin's projections, Au's d orbitals hold 9.76 electrons. These counts move charge from anions to cations, so they compare only between sites with like neighbours, and to about 0.03 electron.", "The isomer shift is against a source in Pt, from the density at the nucleus by a straight line that is fitted to the measured shifts of 12 sites. It misses those by nearly a fifth of their range, so the shift isn't given as a value.", "The remaining notes are on the crystal's structure and ground state.", "DFT often gives a metal weak moments that the real one lacks, so this one's may not be real."]}, "run_times": {"this_property": ["r²SCAN single point with electric field gradients, 2 runs (5 atoms, spin-polarised, 800 eV cutoff): 45 s (3,456 k-points) and 1.7 min (6,750 k-points) on 4 vCPUs.", "r²SCAN single point (5 atoms, 1,458 k-points, spin-polarised): 22 s on 4 vCPUs (Intel Xeon).", "Together these used 11 vCPU-minutes."]}}